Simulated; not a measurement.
{"formula": "SiO2", "space_group": "Cmce", "property": "relaxed structure and formation energy", "method": {"name": "r²SCAN", "program": "dft", "known_error": "On oxides and halides in our tests, it missed measured formation enthalpies by 0.07 eV per atom and volumes by 1% on average. Its competing phases and elements may have used any of our builds. Put on one zero, their energies agreed within 0.13 meV per atom in nine of ten, but about one magnetic run in fifty ended in another state."}, "notes": ["A learned potential took the relaxation's first steps, and DFT finished it. No distortion of lower symmetry was looked for, except any that an order of spins or orbitals brings, so the crystal may be unstable against one.", "The hull is built from a list of measured and predicted phases of these elements, in the same method. Most of those were relaxed by a learned potential and then loosely by DFT, which in a few left the potential's cell as it was.", "A label such as O1 counts that element's sites, in the structure's order.", "The formation energy is relative to diamond Si and O₂ molecules.", "The gap in r²SCAN is typically 20 to 30% too narrow, by our tests."], "values": {"formation_energy_eV_per_atom": -3.001, "energy_above_hull_meV_per_atom": 20, "cohesive_energy_eV_per_atom": 6.45, "band_gap_eV": 6.12, "gap_is_direct": true, "least_direct_gap_eV": 6.12, "density_g_per_cm3": 1.94, "volume_Å3_per_atom": 17.17, "magnetic_order": "none", "dimensions_of_bonding": 3, "is_polar": false, "nearest_neighbours_Å": {"Si–O": 1.6}, "neighbours": {"Si": "4 O (3 at 1.60 and 1 at 1.61 Å) [SiO₄ tetrahedron]", "O1": "2 Si at 1.60 Å (180° apart)", "O2": "2 Si at 1.60 Å (174° apart)", "O3": "2 Si at 1.60 Å (165° apart)", "O4": "2 Si at 1.61 Å (145° apart)"}, "shortest_distances_of_other_pairs_Å": {"Si–Si": 3.08}, "lowest_mixture_of_other_formulas": [{"formula": "Si6O13", "space_group": "C2/m", "share_of_atoms": 0.745, "formation_energy_eV_per_atom": -2.693, "structure_is_from": "the Materials Project"}, {"formula": "Si5O8", "space_group": "P1", "share_of_atoms": 0.255, "formation_energy_eV_per_atom": -2.453, "structure_is_from": "the Materials Project"}], "energy_above_that_mixture_meV_per_atom": -369}, "measured": ["Measured on SiO2 (α-quartz, P3121): band gap 8.9 eV.", "Measured on SiO2 (quartz, P3121): band gap 9.3 eV (single crystal, 298 K, indirect).", "Measured on SiO2 (phase not stated): band gap 9.0 eV (300 K).", "Measured on SiO2 (phase not stated): cohesive energy 1857 kJ/mol (atomisation enthalpy).", "Measured on SiO2 (phase not stated): cohesive energy 1864.9 kJ/mol, or 6.4428 eV per atom (enthalpy of atomisation at 298 K).", "Measured on SiO2 (α-quartz, P3221): cohesive energy 1859 kJ/mol (298 K, enthalpy of atomisation from thermochemical data).", "Measured on SiO2 (amorphous, fused quartz glass): density 2.2 g/cm³ (293 K).", "Measured on SiO2 (hexagonal): density 2650 kg/m³, or 2.65 g/cm³ (298 K).", "Measured on SiO2 (amorphous, fused quartz fiber): density 2.2 g/cm³.", "Measured on SiO2 (α-quartz, P3121): formation enthalpy -911 kJ/mol (298 K).", "Measured on SiO2 (α): formation enthalpy -910.7 kJ/mol (single crystal, 298.15 K, calorimetry).", "Measured on SiO2 (α-quartz, P3121): formation enthalpy -3.144 eV/atom (rotating-bomb calorimetry).", "Measured on SiO2 (P42/mnm): optical gap 8.75 eV (single crystal, 290 K, optical absorption threshold).", "Measured on SiO2 (P3221): volume 12.55 Å³/atom (diffraction).", "Measured on SiO2 (P3221): volume 12.54 Å³/atom (diffraction)."], "structure": {"cell": {"a": 9.068, "b": 10.15, "c": 8.954}, "sites": [["Si", "16g", 0.1699, 0.1353, 0.0921], ["O", "8c", 0.25, 0.25, 0], ["O", "8d", 0.1784, 0, 0], ["O", "8e", 0.25, 0.1147, 0.25], ["O", "8f", 0, 0.1756, 0.1199]], "relaxed_in": "r²SCAN", "before_relaxation": {"source": "a calculated one from the Open Quantum Materials Database", "space_group": "Cmce", "cell": {"a": 9.041, "b": 9.978, "c": 8.89}, "sites": [["Si", "16g", 0.166, 0.1366, 0.0948], ["O", "8c", 0.25, 0.25, 0], ["O", "8d", 0.1613, 0, 0], ["O", "8e", 0.25, 0.1059, 0.25], ["O", "8f", 0, 0.1888, 0.1313]]}}, "notes_on_the_results": {"notes": ["Through its 4 O, Si shares corners with 4 Si (Si–O–Si 145 to 180°).", "The crystal lies 20 meV per atom above another structure of this formula, a measured one (COD 9005017) in space group P3_221. That structure has a formation energy of −3.021 eV per atom and 12.6 Å³ per atom, and is listed with 9 atoms in its primitive cell. On its own mesh of k-points, that structure's gap is 6.6 eV in r²SCAN.", "No moments survive from a start with parallel spins.", "The band gap is direct, at Γ."]}, "run_times": {"relaxation_and_ground_state": ["The learned potential PET-MAD, first guess at the structure, which DFT may not use (24 atoms): 10 s on 4 vCPUs (AMD EPYC).", "r²SCAN single point (24 atoms, 32 k-points, spin-polarised): 31 s on 4 vCPUs (Intel Xeon).", "r²SCAN single point (24 atoms, 108 k-points): 7 s on 16 vCPUs (Intel Xeon).", "r²SCAN relaxation (24 atoms, 32 k-points, 5 steps): 9 s on 16 vCPUs (Intel Xeon).", "r²SCAN single point with band energies (24 atoms, 32 k-points, bands at 32 k-points): 10 s on 16 vCPUs (Intel Xeon).", "r²SCAN single point with band energies (24 atoms, 32 k-points, bands at 10 k-points): 15 s on 4 vCPUs (Intel Xeon).", "Together these used 11 vCPU-minutes."]}}